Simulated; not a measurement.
{"formula": "Sr2TiMoO6", "space_group": "C2/m", "property": "effective masses", "method": {"name": "r²SCAN+U without spin–orbit coupling or phonons, as the bare bands' conductivity masses, averaged over each edge's carriers at 300 K", "program": "The DFT code and BoltzTraP2 26.3.1"}, "notes": ["A carrier's mass is the harmonic mean over directions.", "The distance to the next band is the least at one k-point, among the states within 0.1 eV of the edge.", "The moments are held in their order, which a real crystal may have lost at 300 K. Another order, even of nearly the same energy, can halve or double a heavy mass.", "These masses can depend strongly on the U, and with the same U two codes differed by a quarter in one of our tests. Real carriers in such a crystal may hop as small polarons, which are left out.", "The remaining notes are on the crystal's structure and ground state.", "The crystal's structure is within 0.1 Å of space group I4/m.", "The gap in r²SCAN+U may be too narrow, but a U on Mo or W can also open a gap in a crystal that is really a metal.", "r²SCAN+U can choose the wrong magnetic order, or give one to a crystal that really has none.", "With a U, an order of the d orbitals can distort a crystal far more than it really does."], "caution": "Some of these results are doubtful; see the notes after them.", "values": {"electron_mass_mₑ": 0.71, "electron_masses_by_direction_mₑ": {"along b": 0.49, "at 2° from a": 0.52, "at 2° from the normal to the ab plane": 4.6}, "electron_density_of_states_mass_mₑ": 0.98, "effective_density_of_conduction_states_at_300_K_per_cm3": 2.4e+19, "distance_to_the_next_conduction_band_of_its_spin_eV": 0.53, "hole_mass_mₑ": 4.8, "hole_masses_by_direction_mₑ": {"at 9° from a": 3.9, "at 9° from the normal to the ab plane": 4.0, "along b": 8.2}, "hole_density_of_states_mass_mₑ": 15, "effective_density_of_valence_states_at_300_K_per_cm3": 1.4e+21, "distance_to_the_next_valence_band_of_its_spin_eV": 0.0}, "structure": {"cell": {"a": 7.855, "b": 7.92, "c": 5.582, "beta": 134.39}, "sites": [["Sr", "4g", 0, 0.2508, 0], ["Ti", "2c", 0, 0, 0.5], ["Mo", "2d", 0, 0.5, 0.5], ["O", "4h", 0, 0.2482, 0.5], ["O", "4i", 0.2149, 0, 0.4334], ["O", "4i", 0.2739, 0, 0.9834]], "relaxed_in": "r²SCAN+U (U = 1.4 eV on Ti and 2.7 eV on Mo)", "starting_structure": "a calculated one from the Materials Project"}, "ground_state": {"method": "r²SCAN+U", "program": "dft", "energy_above_hull_meV_per_atom": 8, "magnetic_order": "antiferromagnetic"}, "notes_on_the_results": {"notes": ["The real crystal may be a metal, without these band edges.", "The magnetic cell is twice as large as the crystal's primitive cell. That folds the bands, so the next band can be the same one, brought from another wavevector.", "The remaining notes are on the crystal's structure and ground state.", "The crystal's relaxation began in space group I4/m with 10 atoms in the primitive cell, and didn't keep that symmetry."], "on_the_method": {"known_error": "We have no test on magnets or on bands as narrow as its holes', whose masses depend strongly on the functional and the U, and whose real carriers often hop as small polarons."}}, "run_times": {"this_property": ["r²SCAN+U single point with band energies, 6 runs (20 atoms, 150 k-points, spin-polarised): from 14 s (bands at 39 k-points) to 57 s (bands at 320 k-points) on 16 vCPUs (AMD EPYC), summing to 3.8 min.", "BoltzTraP2, band interpolation and Boltzmann transport (20 atoms, 6 bands, 631 irreducible k-points): 27 s on 4 vCPUs (AMD EPYC).", "Together these used 63 vCPU-minutes."]}}